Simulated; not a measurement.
{"formula": "MgCoF6", "space_group": "P-31c", "property": "electric field gradients and quadrupole couplings", "method": {"name": "r²SCAN+U (U = 2.3 eV on Co)", "program": "dft", "known_error": "In our tests on 74 crystals, none a known magnet or with a U, 83 quadrupole couplings lay typically 10% from the measured ones, but small ones can be far off, and in four salts with nearly degenerate d orbitals Fe's Mössbauer splittings were mostly 1.6 to 3 times too large."}, "notes": ["The gradients are for atoms at rest. Vzz is the tensor's principal value of largest size. A coupling is the size of eQVzz/h, for the isotope's tabulated quadrupole moment Q (Stone, IAEA, INDC(NDS)-0833, 2021).", "The gradients are those of the magnetic state, whose order, uneven filling of the orbitals or slight distortion can give a site a gradient or an asymmetry that the structure's symmetry forbids. Where it makes a site's atoms differ, the largest is given. An NQR line leaves out the hyperfine field of that order, which would split it.", "The remaining notes are on the crystal's structure and ground state.", "In our tests on five chlorides and bromides, the gap in r²SCAN with a U was up to 1.5 eV too narrow. We have tested no fluoride, whose gap may be several eV too narrow.", "r²SCAN+U can choose the wrong magnetic order, or give one to a crystal that really has none."], "caution": "The crystal's structure or ground state is in some doubt; see the notes after the results.", "values": {"sites": {"Mg": {"Vzz_1e21_V_per_m2": -0.44, "asymmetry": 0.0, "isotope": "25Mg", "quadrupole_coupling_size_MHz": 2.11, "highest_NQR_line_MHz": 0.633}, "Co": {"Vzz_1e21_V_per_m2": 14.1, "asymmetry": 0.0, "Vzz_axis": "along c", "isotope": "59Co", "quadrupole_coupling_size_MHz": 143, "highest_NQR_line_MHz": 30.6}, "F": {"Vzz_1e21_V_per_m2": 19.3, "asymmetry": 0.06}}}, "structure": {"cell": {"a": 4.778, "c": 8.826}, "sites": [["Mg", "2c", "1/3", "2/3", 0.25], ["Co", "2b", 0, 0, 0], ["F", "12i", 0.0137, 0.3122, 0.1165]], "relaxed_in": "r²SCAN+U (U = 2.3 eV on Co)", "starting_structure": "a calculated one from the Alexandria database"}, "ground_state": {"method": "r²SCAN+U", "program": "dft", "energy_above_hull_meV_per_atom": 11, "magnetic_order": "antiferromagnetic"}, "notes_on_the_results": {"notes": ["By Löwdin's projections, Co's d orbitals hold 6.79 electrons, and dxy + dx²−y² − (dxz + dyz)/2 − dz² is +0.43, with z along the axis of Vzz. These counts move charge from anions to cations, so they compare only between sites with like neighbours, and to about 0.03 electron. A positive imbalance makes Vzz more positive, but uneven p orbitals, which aren't counted, often outweigh it.", "The remaining notes are on the crystal's structure and ground state.", "The crystal lies 11 meV per atom above another structure of this formula, one from the Materials Project in space group R-3.", "The electrons with a U may settle in several states, and this is the lowest that a search found in this cell."]}, "run_times": {"this_property": ["r²SCAN+U single point with electric field gradients (32 atoms, 160 k-points, spin-polarised): 56 s on 16 vCPUs (AMD EPYC).", "r²SCAN+U single point (32 atoms, 160 k-points, spin-polarised): 59 s on 16 vCPUs (AMD EPYC).", "Together these used 31 vCPU-minutes."]}}